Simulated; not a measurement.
{"formula": "ZnO", "space_group": "P6_3mc", "property": "point defect", "of": {"defect": "interstitial C"}, "method": {"name": "HSE06 supercell at one k-point, with the atoms relaxed from where r²SCAN left them after a search in PBEsol, and corrected for its size, with r²SCAN's changes of energy in a larger supercell of 140 atoms", "program": "VASP 6.6.1, with our DFT code for the band gap and the permittivities, and pydefect 0.10.1 for the correction", "known_error": "This sort of defect wasn't checked systematically, but donors' levels deeper than 0.1 eV were 0.3 eV from measured ones on average, and anion vacancies' 0.5 eV; those tests had no larger supercell and no relaxation in the hybrid. This method failed a later check on impurities of many sorts, though it would have passed without the cases in Ge. It missed 11 of 52 measured levels, and we allowed at most a fifth. With each missed one put at a band edge, it was off by 17% of the gap on average, and a guess of mid-gap by 24%. That leaves out 54 more, which it hadn't settled or hadn't been run for. Of the 33 in hosts other than Ge it missed 2, and was off by 9%, against that guess's 24%."}, "notes": ["Charges from +4 to 0 were calculated, in a supercell of 72 atoms whose images lie 9.7 Å apart. There, at one mean-value k-point, away from Γ, VASP relaxed 20 defect structures with PBEsol, and then, with r²SCAN, the best at each charge that the defect held. A relaxation stops, often at its first step in the second functional, once it is predicted to gain under 4 meV more in the first or 8 meV in the second, and that gain is counted. One that runs out of steps may have up to 50 meV left. The size correction (after Kumagai and Oba) uses a static permittivity of 8.8 to 9.7 by axis.", "Each charge's spin was chosen at a k-point that splits degenerate levels, and in PBEsol unless another came close there, so a higher one may be the true one. Only its likeliest places were calculated, so a lower one may have been missed. Only the nearest neighbours are listed, so longer bonds may be left out.", "The remaining notes are on the crystal's structure and ground state.", "The gap of an oxide of Zn, Cd, In or tetravalent Sn in r²SCAN is often half the real one."], "caution": "Some of these results are doubtful; see the notes after them.", "structure": {"cell": {"a": 3.235, "c": 5.212}, "sites": [["Zn", "2b", "1/3", "2/3", 0], ["O", "2b", "1/3", "2/3", 0.3795]], "relaxed_in": "r²SCAN", "starting_structure": "a measured one from the Crystallography Open Database"}, "values": {"host_band_gap_eV": 2.53, "stable_charges": [4, 2, 1, 0], "further_charges_may_be_stable": true, "transition_levels": [{"charges": "+4/+2", "above_valence_band_eV": 1.37, "below_conduction_band_eV": 1.16}, {"charges": "+2/+1", "above_valence_band_eV": 1.75, "below_conduction_band_eV": 0.78}, {"charges": "+1/0", "above_valence_band_eV": null, "below_conduction_band_eV": null}], "capture_of_a_carrier": {"charge_before": 1, "captures": "hole", "zero_phonon_line_eV": 1.75, "relaxation_energy_eV": 1.49, "mean_phonon_energy_meV": null, "huang_rhys_factor": null, "classical_barrier_to_nonradiative_capture_eV": null, "emission_peak_if_radiative_eV": null, "emission_width_at_300_K_eV": null}}, "ground_state": {"method": "r²SCAN", "program": "our DFT code", "energy_above_hull_meV_per_atom": 0, "magnetic_order": "none"}, "notes_on_the_results": {"notes": ["VASP then relaxed the perfect cell and five of the defect's structures in HSE06, on the same lattice. The perfect cell's atoms hardly moved. The valence-band top is the perfect cell's highest level, moved by r²SCAN's step from its k-point to the true top, and the gap of 2.5 eV is HSE06's by our DFT code.", "With r²SCAN, VASP also relaxed the states that are stable or nearly so in a larger supercell, of 140 atoms whose images lie 12.4 Å apart, and corrected them likewise. That changed their energies by −0.78 eV at +4, −0.39 eV at +3, −0.21 eV at +2, −0.10 eV at +1 and −0.08 eV at 0. HSE06 wasn't run in that cell, and its energies at those charges are given the same changes. A still larger cell might move a level by up to as much again, either way.", "As the Fermi level rises through the gap, the defect's charge goes from +4 to +2, then +1, then 0. (+4/+2) lies 1.37 eV above the valence-band top and 1.16 eV below the conduction-band bottom. It takes more than one electron at once (negative U), and there the charge +3 lies 1.09 eV higher. (+2/+1) lies 1.75 eV above the valence-band top and 0.78 eV below the conduction-band bottom. (+1/0) isn't settled: at a charge of 0, a further electron may well be held like the one before it, but this method can't show by how much. It isn't known whether the defect can turn negative.", "Counting from the valence-band top, the study from r²SCAN's energies, in the same gap, has (+4/+2) at 1.24 eV; (+2/+1) at 1.45 eV; (+1/0) not settled.", "At a charge of +2, it has 2 O at 1.29 Å, and one Zn atom has moved 1.0 Å away from it. At a charge of +1, with one unpaired electron and 62% of the atoms' spin on one C and one O, it has 1 O at 1.21 Å, and one O atom has moved 0.8 Å away from it. At a charge of +4, it has 3 O at 1.29 Å.", "The defect's own relaxation in HSE06 gained 0.02 eV at +4, 0.04 eV at +3, 0.02 eV at +2, 0.02 eV at +1 and 0.03 eV at 0.", "At a charge of +1 the defect can capture a hole from the valence-band top, which frees 1.75 eV. The atoms then rearrange, by 12.7 amu^½ Å in mass-weighted distance, and give 1.49 eV to phonons, so the emission peaks at 0.26 eV. Of that relaxation, 0.29 eV is the correction for the cell's size, mostly for the ions' polarisation beyond it. The motion and its forces are only those within the cell. An atom moves by 1.5 Å or more, so that distance is too long if a like site lies nearer. By the forces that set off that motion, the phonons' mean energy is 94 meV, and so the Huang–Rhys factor is 16. That makes the band 0.88 eV wide at half its height in the cold, and 0.91 eV at 300 K. The two states' parabolas cross 0.01 eV up, which is the classical barrier to capture without light. Any error in HSE06's gap passes into these energies. One pair of parabolas doesn't describe so long a move, so the phonons' energy, the Huang–Rhys factor and the barrier can't be trusted. By these energies so much of what the capture frees goes to phonons that it would hardly give light, so its peak and width are only for information. In our one test, HSE06 put the emission of C in GaN 0.6 eV too low.", "These further numbers aren't settled. By HSE06's own states, at +4, +3, +2, +1 and 0, (+1/0) lies 0.21 eV inside the conduction band.", "HSE06 often makes so wide a gap too narrow, by a few tenths of an eV or, in the widest, by over 2 eV, so levels may lie further from one edge or both than is given, and one just inside the true gap may be missed.", "The functionals r²SCAN and HSE06 agree that this defect can turn positive (a donor level), and that it is stable at a charge of +4, +2, +1 and 0. A level counts here however deep it is, and needn't dope the crystal. Further charges may be stable in each. Of the levels that can be compared, (+2/+1) differs most: r²SCAN and HSE06 put it 57% and 69% of the way up their gaps, and differ by 12% of the gap. Levels that aren't settled in r²SCAN or HSE06 are left out of this comparison, and the functionals may differ more on those. These results aren't independent: the hybrid starts from r²SCAN's structures and spins and tries no other charge, and r²SCAN takes HSE06's band edges. The defect wasn't calculated in DD-RSH-CAM.", "Across a series of dopants between the atoms in this crystal, r²SCAN and HSE06 agree on the trend of the levels that both give as values. Among 7 dopants, 15 pairs of those levels have the same charges and lie at least 5% of the gap apart in some functional, and both put 15 of these pairs in the same order. That leaves out any level that one of them doesn't settle, on which they may agree less. On whether a dopant can turn positive, negative, both or neither anywhere in the gap, they agree for 7 of the 7 whose stable charges both give. DD-RSH-CAM has too few of those levels to be compared."]}, "run_times": {"this_property": ["Our DFT code, r²SCAN single point (4 atoms, 245 k-points): 4 s on 4 vCPUs (Intel Xeon Platinum 8488C).", "Our DFT code, HSE06 single point with band energies (4 atoms, 405 k-points, bands at 1 k-point): 16 s on 16 vCPUs (AMD EPYC).", "Our DFT code, r²SCAN single point with band energies (4 atoms, 486 k-points, bands at 4 k-points): 6 s on 4 vCPUs (Intel Xeon Platinum 8488C).", "Our DFT code, r²SCAN DFPT Γ-point phonons, permittivity and Born charges with their ground state (4 atoms, 600 k-points, further k-points of its own for the field's response): 44 s on 4 vCPUs (Intel Xeon).", "pydefect, finite-size charge corrections, 28 runs: 1 to 3 s each on 4 vCPUs (AMD EPYC), summing to 63 s.", "Its runs, timed or not, include those on the perfect crystal, and the semilocal search for the defect's structures."]}}